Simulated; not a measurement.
{"reaction": "V(iPr)Cl3 → VCl3 + iPr", "what": "Loss of iPr from trichloro(isopropyl)vanadium as a radical, in the gas", "ligands": {"iPr": "isopropyl"}, "about": "Each species is calculated as one uncharged molecule in vacuum, in its lowest form found, whatever its form in a real solid, liquid or vapour. Molecules are chosen to fill series, and some have never been made.", "series": ["Loss of iPr from M(iPr)Cl3 as a radical, in the gas", "Loss of X from VCl3X as a radical, in the gas"], "method": {"program": "The DFT code, in Gaussian basis sets, with all electrons and scalar relativity (X2C).", "structures": "Shapes, conformers and spins were searched with the learned potential OrbMol-v2. The lowest few of each spin were then relaxed in PBE0-D3(BJ), which also gave the harmonic vibrations. That used x2c-TZVPPall on C and H, and the energies' basis on other atoms.", "energies": "Single points on those structures, each with a search for lower electronic states, in x2c-TZVPPall (quadruple zeta from K on) with added diffuse functions, and with no counterpoise correction. Open shells are unrestricted, and so is a singlet where that lowers it. Each species has the spin that is lowest in ωB97M-V, which is the main method. ωB97M(2) is a double hybrid. Its second-order term can fail badly for a partly filled d shell, above all in the first row.", "CCSD(T)": "On restricted Hartree–Fock orbitals, in x2c-TZVPPall, plus MP2's change on going to x2c-QZVPPall with added diffuse functions. Hf to Hg instead have cc-pwCVTZ-PP and cc-pwCVQZ-PP, with core potentials. The valence is correlated, with any shells just under it, and the rest is frozen. It isn't extrapolated to a complete basis. Where CCSD(T)'s reference wasn't Hartree–Fock's lowest determinant, both runs of MP2 kept that reference, by maximum overlap. ", "thermal_terms": "An ideal gas at 1 bar, of rigid rotors with PBE0-D3(BJ)'s unscaled harmonic vibrations. The entropy of modes under about 100 cm⁻¹ is damped by Grimme's formula. Only one conformer counts, so entropies and free energies of floppy molecules are rough. All the methods share these terms, and the spin–orbit shift.", "charges_and_bond_orders": "Intrinsic charges and spin populations come from the DFT code's own form of intrinsic atomic orbitals, and bond orders are Wiberg–Mayer indices in similar orbitals.", "spin_orbit_coupling": "Only degenerate radicals' first-order lowering is counted, from their PBE0 orbitals, or for a free atom from the DFT code's built-in PBE atom."}, "check_against_measurements": "On 30 measured transition metals' bond enthalpies (nearly all to F, Cl or methyl, and none of them to Zr or Hf), ωB97M-V is off by a mean of 18 kJ/mol (4.8%), and passes the marks that were set beforehand. Its changes between like molecules are 23% off, and 47 of the 49 clear ones have the right sign. The other methods' mean errors are PBE0-D3(BJ) 3.7%, r²SCAN-D4 6.2%, ωB97M(2) 5.3%, CCSD(T) 3.8% on 25. CCSD(T)'s leaves out 1 case with a free Cu atom or opposed spins, withheld by a rule made after this check showed that such values can be far off.", "check_of_the_search": "Of 139 random reactions that were searched again, with 2.5 times the effort and other random starts, 0 of 263 species and 2 of 32 saddles came out over 4 kJ/mol lower. The largest fall in a barrier was 41 kJ/mol (13%). The reaction enthalpies moved by a mean of 0.1 kJ/mol (0.04%). That leaves out 1 whose repeat hadn't ended.", "doubts": ["Some of these results are doubtful; see the notes after them."], "products_less_reactants": {"enthalpy_at_298_K_kJ_per_mol": {"ωB97M-V": 150.4, "PBE0-D3(BJ)": 153.1, "r²SCAN-D4": 172.0, "ωB97M(2)": 183.5, "CCSD(T)": 182.3}, "agreement": "The 5 values agree on its sign. They span 33 kJ/mol, or 22% of ωB97M-V's.", "its_parts_kJ_per_mol": {"ωB97M-V electronic energy": 159.9, "spin–orbit shift": -1.0, "PBE0-D3(BJ) zero-point energy": -11.4, "heating to 298 K": 2.9}, "PBE0-D3(BJ)_entropy_at_298_K_J_per_mol_K": 186, "ωB97M-V_Gibbs_energy_at_1_bar_kJ_per_mol": {"298 K": 95, "500 K": 57, "700 K": 20}, "D3(BJ)_dispersion's_part_of_PBE0's_value_kJ_per_mol": 19.6}, "the_broken_bond_in_PBE0-D3(BJ)": {"ligand": "iPr", "distances_Å": {"V–C": 1.973}, "bond_order": 0.9, "relaxed_force_constant_N_per_m": 183, "ligand's_intrinsic_charge_e": -0.08, "ligand's_Bader_charge_e": -0.15, "electronic_energy_to_part_the_unrelaxed_fragments_kJ_per_mol": 200, "their_relaxation_afterwards_kJ_per_mol": {"the rest": -16, "the ligand": -21}}, "ceilings_on_the_rate": {"method": "A rough ceiling, as no path was searched: the equilibrium constant, times the rate at which the two products would rejoin if every collision of hard spheres 5 Å across did so, and at most kT/h. A barrier to rejoining, a change of spin or the need to line up makes the real rate lower, perhaps by powers of ten. It's the forward rate alone, in the high-pressure limit, so a small molecule at a reactor's pressure can be far slower, and a surface far faster. The rates aren't checked against measurements, and an error of 10 kJ/mol changes one 8-fold at 300 °C. The methods share their entropies, whose error can be tenfold too, and isn't in the spread.", "200 °C": {"log10_of_the_rate_per_s": {"ωB97M-V": 3.0, "PBE0-D3(BJ)": 2.7, "r²SCAN-D4": 0.6, "ωB97M(2)": -0.7, "CCSD(T)": -0.6}, "spread_across_methods_in_powers_of_ten": 3.6, "in_ωB97M-V": {"set_by": "the products' parting", "ΔH_kJ_per_mol": 149, "log10_of_the_prefactor_of_exp(−ΔH/RT)_per_s": 19.4}}, "300 °C": {"log10_of_the_rate_per_s": {"ωB97M-V": 5.8, "PBE0-D3(BJ)": 5.6, "r²SCAN-D4": 3.8, "ωB97M(2)": 2.8, "CCSD(T)": 2.9}, "spread_across_methods_in_powers_of_ten": 3.0, "in_ωB97M-V": {"set_by": "the products' parting", "ΔH_kJ_per_mol": 148, "log10_of_the_prefactor_of_exp(−ΔH/RT)_per_s": 19.3}}, "400 °C": {"log10_of_the_rate_per_s": {"ωB97M-V": 7.8, "PBE0-D3(BJ)": 7.6, "r²SCAN-D4": 6.1, "ωB97M(2)": 5.2, "CCSD(T)": 5.3}, "spread_across_methods_in_powers_of_ten": 2.6, "in_ωB97M-V": {"set_by": "the products' parting", "ΔH_kJ_per_mol": 146, "log10_of_the_prefactor_of_exp(−ΔH/RT)_per_s": 19.2}}}, "species": [{"species": "V(iPr)Cl3", "name": "trichloro(isopropyl)vanadium", "formula": "C3H7Cl3V", "spin": "doublet", "⟨S²⟩_in_ωB97M-V": 0.773, "starts_relaxed": {"by the learned potential": 16, "by DFT, until clearly higher": 1}, "in_PBE0-D3(BJ)": {"bonds_to_the_centre": [{"ligand": "iPr", "count": 1, "distances_Å": {"V–C": 1.973}, "bond_order": 0.9, "relaxed_force_constant_N_per_m": 183, "ligand's_intrinsic_charge_e": -0.08}, {"ligand": "Cl", "count": 2, "distances_Å": {"V–Cl": 2.157}, "bond_order": 0.94, "relaxed_force_constant_N_per_m": 243, "ligand's_intrinsic_charge_e": -0.38}, {"ligand": "Cl", "count": 1, "distances_Å": {"V–Cl": 2.14}, "bond_order": 0.98, "relaxed_force_constant_N_per_m": 255, "ligand's_intrinsic_charge_e": -0.35}], "angles_degrees": {"C–V–Cl": [100, 107], "Cl–V–Cl": [110, 116]}, "centre's_charge_e": {"intrinsic": 1.19, "Bader": 1.78}, "centre's_intrinsic_spin_population": 1.11, "dipole_moment_D": 2.93, "highest_filled_level_eV": -7.48, "orbital_gap_eV": 3.73, "zero_point_energy_kJ_per_mol": 252.2, "entropy_at_298_K_J_per_mol_K": 443, "strongest_harmonic_infrared_bands_[cm⁻¹,km/mol]": [[474, 50], [482, 127], [511, 106], [1173, 67], [3029, 46]], "atoms_Å": "V 0.000 0.000 0.000; C 1.797 0.917 -2.133; C 0.954 -0.262 -1.707; C 1.640 -1.603 -1.831; H 2.713 0.966 -1.540; H 2.090 0.807 -3.183; H 1.273 1.867 -2.032; H -0.024 -0.264 -2.236; H 2.552 -1.621 -1.230; H 1.928 -1.780 -2.873; H 1.005 -2.431 -1.516; Cl -1.346 -1.668 0.242; Cl -1.124 1.832 -0.178; Cl 1.672 0.059 1.333"}}, {"species": "VCl3", "name": "vanadium trichloride", "formula": "Cl3V", "spin": "triplet", "⟨S²⟩_in_ωB97M-V": 2.016, "spins_tried": ["singlet", "triplet"], "electronic_energies_of_other_low_spins_over_this_one_kJ_per_mol": {"broken-symmetry singlet (a mixture of spins, with ⟨S²⟩ = 0.93 in ωB97M-V)": {"ωB97M-V": 37.4, "PBE0-D3(BJ)": 37.2, "r²SCAN-D4": 33.5, "ωB97M(2)": 37.1}}, "starts_relaxed": {"by the learned potential": 22, "by DFT, until clearly higher": 10}, "in_PBE0-D3(BJ)": {"bonds_to_the_centre": [{"ligand": "Cl", "count": 1, "distances_Å": {"V–Cl": 2.143}, "bond_order": 0.99, "relaxed_force_constant_N_per_m": 260, "ligand's_intrinsic_charge_e": -0.38}, {"ligand": "Cl", "count": 2, "distances_Å": {"V–Cl": 2.154}, "bond_order": 0.94, "relaxed_force_constant_N_per_m": 244, "ligand's_intrinsic_charge_e": -0.4}], "angles_degrees": {"Cl–V–Cl": [114, 123]}, "centre's_charge_e": {"intrinsic": 1.19, "Bader": 1.69}, "centre's_intrinsic_spin_population": 2.1, "dipole_moment_D": 0.61, "highest_filled_level_eV": -7.94, "orbital_gap_eV": 3.92, "zero_point_energy_kJ_per_mol": 9.8, "entropy_at_298_K_J_per_mol_K": 342, "strongest_harmonic_infrared_bands_[cm⁻¹,km/mol]": [[457, 253], [515, 155]], "atoms_Å": "V 0.000 0.000 0.000; Cl -0.416 1.037 -1.829; Cl -1.446 -0.212 1.583; Cl 1.902 -0.922 0.418"}}, {"species": "iPr", "name": "isopropyl radical", "formula": "C3H7", "smiles": "C[CH]C", "spin": "doublet", "⟨S²⟩_in_ωB97M-V": 0.754}], "notes_on_the_results": {"doubts": ["ωB97M-V's reaction energy is 32 kJ/mol below CCSD(T)'s 192 (both electronic), so the main value is unsure.", "The DFT code warned of VCl3 in CCSD(T) (reference not lowest), so that method's value is less sure."]}, "run_times": ["search over shapes, conformers and spins, with the learned potential OrbMol-v2, 3 runs (4 to 14 atoms): 12 to 47 s each on 4 vCPUs (AMD EPYC, Intel Xeon).", "PBE0-D3(BJ) relaxations and vibrations, in the DFT code (14 atoms): 427 s on 8 vCPUs (AMD EPYC).", "single points in four functionals, with PBE0's charges and bond orders, in the DFT code (14 atoms): 303 s on 8 vCPUs (AMD EPYC).", "PBE0-D3(BJ) relaxations and vibrations, in the DFT code, 2 runs (4 to 10 atoms): 15 to 1,504 s each on 4 vCPUs (AMD EPYC).", "single points in four functionals, with PBE0's charges and bond orders, in the DFT code, 3 runs (4 to 10 atoms): 28 to 135 s each on 4 vCPUs (AMD EPYC).", "CCSD(T) in a triple-zeta basis, and MP2 in a quadruple-zeta one, in the DFT code, in which at least one calculation stopped for want of memory (14 atoms): 416 s on 16 vCPUs (AMD EPYC).", "CCSD(T) in a triple-zeta basis, and MP2 in a quadruple-zeta one, in the DFT code (14 atoms): 2,483 s on 32 vCPUs (Intel Xeon).", "CCSD(T) in a triple-zeta basis, and MP2 in a quadruple-zeta one, in the DFT code, 3 runs (4 to 10 atoms): 24 to 175 s each on 8 vCPUs (AMD EPYC).", "PBE0-D3(BJ) single points of the two unrelaxed fragments, in the DFT code (4 atoms): 20 s on 4 vCPUs (AMD EPYC)."]}